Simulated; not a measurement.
{"material": "amorphous SiO₂/largely crystalline HfO₂ with an oxide layer of 75% Tm and 25% C", "family": "dipole layers between amorphous silica and largely crystalline hafnia", "design": {"dopant": "Tm", "codopant": "C", "share": 25}, "added_cations_1e14_per_cm2": {"C": 1.81, "Tm": 5.44}, "method": "Learned potentials made this structure. NEP89 quenched the two films, and PET-MAD relaxed them, and then, with every mass set to 25 u, melted the middle of the stack at 5000 K, held it at 3200 K for 4.5 ps, cooled it to 1400 K in 9 ps and then to 100 K, and relaxed it. r²SCAN in our DFT code at 500 eV (PAW, Γ point, dipole correction) then relaxed it for up to 12 steps, towards 0.12 eV/Å. Atoms tagged 0 stayed where the potentials put them, and those tagged 2 moved as one body. The undoped stacks' and crystalline oxides' values were calculated beforehand in our DFT code, with the same PAW files. A threshold shift is the vacuum step of a blank, which is the same stack with a layer of HfO₂, less this stack's. The learned potential is poor for open 4f shells, so it melted Lu in place of Tm, and only the DFT relaxation tells the two apart. There Tm is trivalent, with its 4f electrons held in the core, so their levels are left out of the gap. In trials with C alone, no chain of bonds joined the silica to the hafnia in 12 of 16 cells. The shift of such a cell is that of two separate faces with the oxide between them, and not of a bonded gate stack. About half of the carbon was free CO₂.", "check_against_measurements": "This method missed its check: for six elements, differences between mean shifts were 0.32 V off, where 0.25 was allowed and predicting no change gives 0.44. That supports a large change's direction, and not its size. The other quantities are unchecked. No measured shift was compared for C. No measured shift was compared for Tm.", "limits": "There is no silicon channel, gate metal or fixed charge, and the layer was put at the interface by hand. The potentials have no explicit long-range electrostatics. PET-MAD's energies favour large dipoles more than r²SCAN's do, so it probably exaggerates differences between layers. The slab's free faces can set its gap. The melt's height is fixed by an assumed volume for each oxide, which the added thickness mostly repeats.", "note": "This is one small glass. Its step scatters from glass to glass by 0.6 to 1.2 V, depending on the layer, so only the mean of many is a prediction. A state's shares are as our DFT code divides it among the atoms, and another division would give other shares.", "caution": "Some of these results are doubtful; see the notes after them.", "zero_of_the_shifts": "The blank only adds HfO₂ to HfO₂, which should shift nothing, yet its vacuum step lies 0.26 ± 0.05 V from that of the stack with no layer, for an unknown cause. So the zero of these shifts is unsure by about that much, and those from the blank were mostly more negative than the measured ones.", "threshold_shift_of_all_cells_V": {"mean": -0.318, "standard_error": 0.092, "cells": 124, "mean_from_the_stack_with_no_layer": -0.047}, "r2SCAN": {"vacuum_step_hafnia_less_silica_eV": -1.92, "slab_gap_eV": 3.517, "highest_filled_state_shares": {"Si": 0.04, "O": 0.95, "Hf": 0.01, "Tm": 0.01, "C": 0.0}, "lowest_empty_state_shares": {"Si": 0.0, "O": 0.4, "Hf": 0.6, "Tm": 0.0, "C": 0.0}, "threshold_shift_V": -0.172, "largest_force_left_eV_per_angstrom": 0.721, "dopants": {"C": {"effective_coordination_number": 2.91, "oxygen_bond_angstrom": 1.278, "share_of_its_oxygens_on_Si": 0.33, "share_of_its_oxygens_on_Hf": 0.33}, "Tm": {"effective_coordination_number": 5.22, "oxygen_bond_angstrom": 2.21, "share_of_its_oxygens_on_Si": 0.33, "share_of_its_oxygens_on_Hf": 0.67}}, "Si_O_Si_bridges": 43, "oxygens_on_one_Si": 10, "O_O_bonds": 0}, "structure_from_the_learned_potentials": {"cell_angstrom": [10.5, 10.5, 29.0], "elements": "Si O Si Si Si O O O O Si O O Si O O O O O Si O O Si O O Si Si O Si O Si O O O O Si O O Si O Si O O O Si Si O Si Si Si O Si O O O Si O O O O O O O O Si O O O O O Si O O O Hf Hf Hf Hf Hf Hf O Hf O Hf O O O O O Hf Hf O O O O Hf O O O Hf O O O O O Hf O O O O Hf Hf Hf Hf O O O O O O O O Hf O Hf O O O Hf O O O O Hf O O O O Hf O Hf O O Hf O O O O Tm O Tm Tm C Tm O O Tm O Tm O O O C O O O", "tags": "111101100011101111100011001001100010010001111001001111000110010000110111121221211111212122211222211112121211212212112211112112211122112222221222111111111111111111111", "positions_angstrom": [[9.404, 7.204, 10.836], [8.627, 8.397, 10.062], [6.85, 6.067, 11.457], [2.645, 7.831, 9.222], [8.864, 7.868, 6.219], [0.474, 1.748, 11.107], [2.311, 7.404, 10.75], [5.533, 2.681, 6.557], [7.373, 4.471, 5.917], [2.384, 2.802, 8.772], [2.047, 7.79, 13.426], [9.21, 3.591, 10.098], [0.062, 2.246, 15.142], [10.433, 10.126, 8.448], [4.887, 0.138, 10.554], [8.85, 1.128, 9.704], [9.968, 6.018, 9.868], [2.777, 1.916, 10.054], [7.375, 8.004, 9.099], [9.747, 3.645, 5.268], [7.304, 3.575, 8.361], [9.928, 2.061, 5.648], [0.331, 3.403, 14.015], [6.104, 6.812, 15.441], [4.35, 5.27, 8.677], [6.373, 3.944, 7.067], [3.406, 9.24, 9.109], [0.784, 9.171, 7.436], [3.167, 4.187, 8.558], [1.504, 4.286, 13.285], [2.294, 3.281, 12.307], [6.188, 0.344, 5.538], [8.029, 0.079, 7.383], [1.421, 7.861, 8.121], [2.019, 1.83, 11.553], [2.064, 2.247, 7.309], [4.922, 0.519, 7.891], [6.62, 3.692, 9.913], [10.311, 8.581, 6.298], [8.949, 4.845, 6.05], [3.718, 6.763, 8.756], [1.021, 5.579, 12.371], [8.312, 6.704, 12.001], [10.078, 4.522, 9.096], [4.852, 9.965, 9.105], [1.906, 10.106, 6.752], [2.13, 1.106, 6.176], [9.438, 2.154, 10.84], [5.07, 1.144, 6.39], [5.334, 5.141, 7.408], [5.918, 1.036, 11.395], [5.921, 6.404, 12.734], [6.423, 2.166, 10.343], [6.698, 6.767, 9.962], [7.746, 10.481, 5.778], [3.649, 1.097, 5.592], [9.071, 6.394, 5.544], [5.218, 4.571, 9.861], [7.187, 4.514, 11.208], [9.815, 1.931, 7.277], [0.899, 1.515, 5.177], [8.71, 2.144, 12.238], [9.45, 4.824, 7.606], [9.256, 0.728, 8.216], [8.181, 7.773, 7.704], [7.981, 8.925, 5.338], [2.277, 5.101, 14.479], [6.927, 0.096, 12.156], [8.751, 1.072, 5.06], [1.417, 7.149, 12.072], [6.139, 9.001, 8.894], [0.943, 3.667, 9.083], [9.089, 4.624, 16.665], [7.113, 9.132, 23.51], [5.886, 10.07, 16.145], [8.863, 6.548, 22.411], [5.361, 1.296, 22.409], [3.635, 3.317, 20.134], [5.361, 6.545, 22.412], [3.766, 6.73, 18.56], [7.09, 3.412, 20.169], [5.355, 4.303, 19.283], [8.835, 1.06, 18.555], [8.922, 4.522, 19.636], [1.86, 10.427, 23.88], [0.077, 0.085, 17.897], [0.116, 5.139, 21.932], [1.851, 4.523, 19.706], [0.112, 9.135, 23.511], [1.861, 6.546, 22.416], [0.109, 10.388, 21.927], [9.493, 8.052, 17.845], [10.425, 2.55, 18.449], [3.61, 10.384, 21.925], [0.112, 3.882, 23.513], [7.113, 2.409, 22.121], [1.86, 2.733, 23.936], [4.454, 9.786, 14.816], [9.098, 6.103, 18.281], [7.538, 9.428, 14.798], [5.338, 2.144, 20.438], [8.863, 7.984, 23.938], [3.386, 2.933, 18.146], [5.361, 10.425, 23.882], [5.452, 6.673, 17.379], [0.113, 7.665, 22.121], [8.942, 2.653, 15.642], [5.263, 1.335, 16.708], [8.86, 10.425, 23.886], [2.838, 8.496, 17.663], [8.863, 1.297, 22.411], [3.612, 9.132, 23.509], [10.155, 8.719, 19.622], [1.862, 7.986, 23.94], [2.93, 10.454, 17.759], [7.22, 2.521, 18.41], [7.114, 10.382, 21.925], [3.611, 7.658, 22.124], [5.103, 8.694, 17.398], [9.269, 6.989, 20.168], [4.998, 2.005, 12.445], [5.5, 3.102, 17.409], [0.111, 2.416, 22.118], [1.707, 1.428, 18.031], [7.177, 6.296, 18.162], [7.113, 7.659, 22.122], [8.859, 5.174, 23.883], [1.131, 6.887, 15.364], [0.729, 6.016, 17.128], [1.414, 8.826, 15.966], [5.362, 2.733, 23.935], [3.608, 5.132, 21.929], [0.103, 3.481, 20.153], [1.923, 1.926, 20.202], [7.109, 5.133, 21.927], [3.611, 2.41, 22.122], [5.36, 5.174, 23.885], [3.61, 3.881, 23.513], [8.863, 2.733, 23.938], [1.859, 1.298, 22.407], [2.392, 0.622, 12.53], [5.362, 7.984, 23.936], [7.112, 3.88, 23.511], [1.862, 5.176, 23.892], [4.892, 3.632, 13.931], [7.096, 3.803, 16.128], [10.159, 0.725, 14.683], [7.635, 7.448, 14.128], [9.673, 7.45, 14.961], [2.621, 5.172, 17.693], [2.556, 9.813, 14.144], [5.424, 2.551, 13.566], [4.497, 5.656, 14.528], [4.635, 4.83, 16.607], [8.79, 10.102, 19.822], [9.587, 9.442, 16.179], [8.815, 2.147, 20.437], [8.072, 0.89, 13.706], [1.573, 8.36, 19.178], [6.324, 1.975, 14.24], [0.033, 7.907, 11.732], [8.352, 3.739, 16.177], [7.887, 0.098, 17.047], [3.134, 6.927, 16.099], [1.297, 2.18, 16.164]]}, "structure_after_r2SCAN": {"cell_angstrom": [10.5, 10.5, 29.0], "elements": "Si O Si Si Si O O O O Si O O Si O O O O O Si O O Si O O Si Si O Si O Si O O O O Si O O Si O Si O O O Si Si O Si Si Si O Si O O O Si O O O O O O O O Si O O O O O Si O O O Hf Hf Hf Hf Hf Hf O Hf O Hf O O O O O Hf Hf O O O O Hf O O O Hf O O O O O Hf O O O O Hf Hf Hf Hf O O O O O O O O Hf O Hf O O O Hf O O O O Hf O O O O Hf O Hf O O Hf O O O O Tm O Tm Tm C Tm O O Tm O Tm O O O C O O O", "tags": "111101100011101111100011001001100010010001111001001111000110010000110111121221211111212122211222211112121211212212112211112112211122112222221222111111111111111111111", "positions_angstrom": [[9.518, 7.238, 10.74], [8.652, 8.428, 10.054], [6.975, 6.058, 11.346], [2.675, 7.862, 9.168], [8.864, 7.868, 6.219], [0.501, 1.775, 11.126], [2.39, 7.463, 10.7], [5.533, 2.681, 6.557], [7.373, 4.471, 5.917], [2.384, 2.802, 8.772], [2.232, 7.968, 13.307], [9.253, 3.657, 10.119], [0.265, 2.254, 14.813], [10.433, 10.126, 8.448], [4.878, 0.123, 10.566], [8.881, 1.175, 9.7], [10.117, 6.072, 9.785], [2.789, 1.892, 10.026], [7.404, 8.025, 9.086], [9.747, 3.645, 5.268], [7.304, 3.575, 8.361], [9.928, 2.061, 5.648], [0.408, 3.512, 13.797], [6.306, 7.054, 15.269], [4.35, 5.27, 8.677], [6.373, 3.944, 7.067], [3.421, 9.265, 9.042], [0.784, 9.171, 7.436], [3.167, 4.187, 8.558], [1.635, 4.391, 13.188], [2.342, 3.43, 12.12], [6.188, 0.344, 5.538], [8.029, 0.079, 7.383], [1.421, 7.861, 8.121], [2.057, 1.903, 11.529], [2.064, 2.247, 7.309], [4.922, 0.519, 7.891], [6.602, 3.682, 9.891], [10.311, 8.581, 6.298], [8.949, 4.845, 6.05], [3.718, 6.763, 8.756], [1.122, 5.774, 12.436], [8.475, 6.611, 11.869], [10.117, 4.539, 9.075], [4.864, 9.976, 9.106], [1.906, 10.106, 6.752], [2.13, 1.106, 6.176], [9.472, 2.201, 10.837], [5.07, 1.144, 6.39], [5.334, 5.141, 7.408], [5.847, 1.106, 11.383], [6.082, 6.615, 12.564], [6.416, 2.145, 10.278], [6.815, 6.695, 9.844], [7.746, 10.481, 5.778], [3.649, 1.097, 5.592], [9.071, 6.394, 5.544], [5.218, 4.583, 9.863], [7.174, 4.475, 11.208], [9.815, 1.931, 7.277], [0.899, 1.515, 5.177], [8.718, 2.216, 12.224], [9.45, 4.824, 7.606], [9.256, 0.728, 8.216], [8.181, 7.773, 7.704], [7.981, 8.925, 5.338], [2.412, 5.099, 14.453], [6.829, 0.274, 12.282], [8.751, 1.072, 5.06], [1.515, 7.318, 12.016], [6.148, 8.999, 8.939], [0.955, 3.657, 9.071], [9.532, 4.824, 16.211], [7.578, 9.309, 22.954], [6.182, 9.88, 15.964], [9.328, 6.724, 21.856], [5.826, 1.473, 21.853], [4.057, 3.426, 19.551], [5.826, 6.722, 21.857], [3.959, 6.596, 18.16], [7.522, 3.616, 19.596], [5.786, 4.479, 18.624], [9.227, 1.201, 18.094], [9.376, 4.692, 19.129], [2.325, 10.604, 23.324], [0.454, 0.204, 17.508], [0.581, 5.316, 21.376], [2.307, 4.552, 19.184], [0.577, 9.311, 22.955], [2.326, 6.723, 21.86], [0.574, 10.565, 21.371], [9.874, 8.266, 17.533], [10.923, 2.711, 17.906], [4.075, 10.56, 21.369], [0.577, 4.059, 22.957], [7.578, 2.586, 21.565], [2.324, 2.909, 23.381], [4.819, 9.639, 14.586], [9.505, 6.33, 17.87], [7.786, 9.5, 14.592], [5.808, 2.346, 19.882], [9.328, 8.16, 23.382], [3.819, 2.937, 17.572], [5.826, 10.601, 23.326], [5.76, 6.552, 17.186], [0.578, 7.842, 21.565], [9.229, 2.732, 15.501], [5.8, 1.289, 16.241], [9.325, 10.602, 23.33], [3.172, 8.466, 17.34], [9.328, 1.474, 21.855], [4.077, 9.309, 22.954], [10.57, 8.931, 19.279], [2.327, 8.163, 23.384], [3.25, 10.462, 16.912], [7.628, 2.674, 17.874], [7.579, 10.559, 21.37], [4.076, 7.835, 21.568], [5.326, 8.616, 17.315], [9.66, 7.156, 19.755], [4.884, 2.142, 12.291], [5.903, 3.135, 16.788], [0.576, 2.593, 21.562], [2.114, 1.432, 17.539], [7.575, 6.451, 17.842], [7.578, 7.836, 21.566], [9.324, 5.351, 23.327], [1.276, 6.992, 15.064], [1.028, 6.191, 16.9], [1.554, 8.867, 15.718], [5.827, 2.909, 23.379], [4.073, 5.308, 21.374], [0.52, 3.639, 19.607], [2.428, 1.955, 19.66], [7.574, 5.31, 21.371], [4.076, 2.586, 21.566], [5.825, 5.35, 23.329], [4.076, 4.058, 22.957], [9.328, 2.91, 23.383], [2.324, 1.475, 21.852], [2.472, 0.784, 12.59], [5.827, 8.16, 23.38], [7.577, 4.057, 22.955], [2.327, 5.352, 23.336], [4.841, 4.138, 13.272], [7.5, 4.105, 15.736], [10.214, 0.792, 14.404], [7.823, 7.537, 13.894], [9.842, 7.502, 14.727], [2.886, 5.104, 17.051], [2.842, 10.044, 14.263], [5.358, 2.989, 13.207], [4.64, 6.062, 14.217], [4.951, 4.898, 16.083], [9.217, 10.322, 19.448], [9.843, 9.532, 15.798], [9.255, 2.356, 19.898], [7.969, 1.163, 13.773], [2.028, 8.626, 18.948], [6.261, 2.6, 14.007], [0.102, 8.01, 11.65], [8.745, 3.941, 15.838], [8.195, 0.12, 16.783], [3.342, 7.057, 15.751], [1.65, 2.074, 15.626]]}, "notes_on_the_results": {"known_limit": "Where our DFT code holds a lanthanide's 4f shell in the core, it uses pslibrary's PAW files with an added f projector. That projector was set by agreement with VASP, so a repeat in VASP isn't wholly independent. "}, "run_times": ["melt and quench of 2 cells with the learned potential PET-MAD, 64 runs (165 atoms): 2,733 to 6,020 s each on 4 vCPUs (AMD EPYC).", "r²SCAN relaxation in our DFT code, 126 runs (165 atoms): 150 to 1,183 s each on 16 vCPUs (AMD EPYC, Intel Xeon).", "HSE06 single point in our DFT code, 4 runs (165 atoms): 540 to 1,807 s each on 16 vCPUs (AMD EPYC, Intel Xeon)."]}